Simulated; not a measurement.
{"formula": "Mg5Pd6Cu", "space_group": "Immm", "property": "optical response and colour of a metal", "method": {"name": "r²SCAN", "program": "dft", "known_error": "In our tests on 21 metals, its reflectance near 633 nm missed the measured one by 4 percentage points in the median, but by 19 to 28 in copper, TiN and AuAl₂, and in an earlier test by 38 in VN."}, "notes": ["The spectrum is that of independent particles, without local fields or spin–orbit coupling. The free electrons' damping isn't calculated, but taken as 0.1 eV. The transitions between bands are smeared by 0.1 eV, and their lifetimes, which would smooth peaks and dips, are left out.", "A reflectance is a flat surface's at normal incidence, and the colour is that of its mirror reflection in daylight. They and ε are means over polarisations. The film is free-standing and has that mean ε, and the sunlight is AM1.5G. The sphere is far smaller than the wavelength, and a value for a range is a mean over photon energy.", "The lowest plasmon is taken as the first energy at which ε₁ rises through zero with an ε₂ under 2, or under 5 if that zero is sharp. The strongest peak of energy loss can lie far higher. Over 8 eV ε₁ often grazes zero, so the plasmon can be many eV wide, and another zero could have counted. Its energy hasn't been tested against measurement."], "values": {"unscreened_plasma_energy_of_free_electrons_eV": 6.31, "least_unscreened_plasma_energy_over_polarisations_eV": 4.99, "polarisation_of_plasmon_and_onset": "along a", "lowest_plasmon_eV": 13.68, "interband_onset_eV": null, "reflectance_percent": {"450 nm": 55, "550 nm": 60, "633 nm": 67, "650 nm": 67}, "permittivity_at_633_nm": {"ε1": -10, "ε2": 12}, "interband_ε2": {"0.5 eV": 46, "0.75 eV": 27, "1 eV": 17, "1.25 eV": 12, "1.5 eV": 12, "2 eV": 11, "3 eV": 7.1, "5 eV": 4.5}, "plasmonic_quality_−ε1/ε2_at_633_nm": 0.86, "colour_CIELAB": {"L*": 82, "a*": 3, "b*": 5, "C*": 6}, "sunlight_absorbed_by_an_opaque_piece_percent": 29, "daylight_through_a_10_nm_film_percent": 37, "width_of_hyperbolic_range_eV": 0.0, "absorption_of_a_small_sphere_in_water_um2_per_um3": {"400 to 700 nm": 27, "700 to 1350 nm": 4.5}, "mean_interband_ε2_from_800_to_2500_nm": 21}, "structure": {"cell": {"a": 4.467, "b": 6.071, "c": 13.419}, "sites": [["Mg", "2a", 0, 0, 0], ["Mg", "4i", 0, 0, 0.3334], ["Mg", "4j", 0.5, 0, 0.166], ["Pd", "4h", 0, 0.2435, 0.5], ["Pd", "8l", 0, 0.2537, 0.1645], ["Cu", "2d", 0.5, 0, 0.5]], "relaxed_in": "r²SCAN", "starting_structure": "a calculated one from the Alexandria database"}, "ground_state": {"method": "r²SCAN", "program": "dft", "energy_above_hull_meV_per_atom": 6, "magnetic_order": "none"}, "notes_on_the_results": {"notes": ["The free electrons' plasma energy is 6.31 eV (7.0 along a, 5.0 along b and 6.8 along c). The plasmon is given for light polarised along a, where the crystal conducts best. That polarisation's ε₁ first rises through zero at 7.00 eV, but with an ε₂ of 2.1 that is too damped to count as a plasmon. With such a loss a zero counts only if its width is under a fifth of its energy, and this one's width is 3.52 eV. The lowest zero that is sharp, or has little loss, is the plasmon at 13.68 eV.", "For light polarised along a, the ε₂ of the transitions between bands is already over 1 at 0.3 eV, the lowest energy that is looked at, so no onset is given. A clear window, in which it stays under 1 just above the plasmon, is looked for only where the plasmon lies under 5 eV.", "At 633 nm, depending on the polarisation, it reflects 68% along a, 68% along b and 65% along c, a contrast of 3 points.", "The absorption of a small sphere of it in water has no strong, clear peak between 0.5 and 5 eV, but rises to 103 μm² per μm³ by 5 eV. The sphere's plasmon needs ε₁ near −3.5 and a small ε₂.", "From 6.82 eV to 7.02 eV, ε₁ is negative for one polarisation and positive for another. But to count as hyperbolic it has to be larger in size than ε₂ in both, and no such range is 0.05 eV wide. Within that stretch it comes nearest at 6.93 eV, where ε is −0.07 + 2.1i along a, 0.12 + 2.2i along b and −0.12 + 2.1i along c."]}, "run_times": {"this_property": ["r²SCAN single point with independent-particle optics (12 atoms, 320 k-points, 160-point k-mesh for the optics, 177 bands, k·p interpolation between the k-points): 2.5 min on 4 vCPUs (AMD EPYC)."]}}